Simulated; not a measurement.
{"formula": "Te2O3F2", "space_group": "P-1", "property": "point defect", "of": {"defect": "interstitial Te"}, "method": {"name": "r²SCAN+rVV10 supercell at one k-point, searched from several starting structures in PBEsol, relaxed in VASP, given its energies by single points in our DFT code, corrected for its size, and set against HSE06's band edges", "program": "VASP 6.6.1 for the supercells' structures, with our DFT code for their energies, our DFT code for the band edges and the permittivity, and pydefect 0.10.1 for the correction", "known_error": "This sort of defect wasn't checked systematically, but donors' levels deeper than 0.1 eV were 0.4 eV from measured ones on average, and anion vacancies' 0.6 eV; formation energies were 0.5 eV off for Schottky and Frenkel pairs, nearly all in halides, and a like calculation of neutral oxygen vacancies was 0.8 eV off. All those tests but the oxygen vacancies' had VASP's energies for the supercells, and not our DFT code's. The cells weren't relaxed again in our DFT code, which would usually change the energies only slightly. A capture's relaxation and emission peak are more sensitive to that."}, "notes": ["Charges from +6 to −4 were calculated, in a supercell of 70 atoms whose images lie 9.9 Å apart. There, at one mean-value k-point, away from Γ, VASP relaxed 34 defect structures with PBEsol, and then, with r²SCAN+rVV10, the best at each charge that the defect held. A relaxation stops, often at its first step in the second functional, once it is predicted to gain under 4 meV more in the first or 8 meV in the second, and that gain is counted. One that runs out of steps may have up to 50 meV left. The size correction (after Kumagai and Oba) uses a static permittivity of 8 to 21 by axis.", "The remaining notes are on the crystal's structure and ground state.", "The gap in r²SCAN+rVV10 is typically 20 to 30% too narrow, by our tests."], "caution": "Some of these results are doubtful; see the notes after them.", "structure": {"cell": {"a": 5.073, "b": 6.225, "c": 6.821, "alpha": 98.32, "beta": 110.6, "gamma": 92.58}, "sites": [["Te", "2i", 0.1189, 0.4026, 0.2151], ["Te", "2i", 0.364, 0.0279, 0.7552], ["O", "2i", 0.0104, 0.8726, 0.7044], ["O", "2i", 0.14, 0.6838, 0.0665], ["O", "2i", 0.3874, 0.1504, 0.0699], ["F", "2i", 0.1762, 0.4606, 0.708], ["F", "2i", 0.3897, 0.8019, 0.5224]], "relaxed_in": "r²SCAN+rVV10", "starting_structure": "a calculated one from the Materials Project"}, "values": {"host_band_gap_eV": 4.66, "stable_charges": [6, 4, 2, 0, -1, -2, -4], "further_charges_may_be_stable": true, "transition_levels": [{"charges": "+6/+4", "above_valence_band_eV": 0.97, "below_conduction_band_eV": 3.68}, {"charges": "+4/+2", "above_valence_band_eV": 1.64, "below_conduction_band_eV": 3.02}, {"charges": "+2/0", "above_valence_band_eV": 2.33, "below_conduction_band_eV": 2.33}, {"charges": "0/-1", "above_valence_band_eV": 3.35, "below_conduction_band_eV": 1.31}, {"charges": "-1/-2", "above_valence_band_eV": 3.7, "below_conduction_band_eV": 0.95}, {"charges": "-2/-4", "above_valence_band_eV": 3.75, "below_conduction_band_eV": 0.91}], "formation_energy_with_fermi_level_at_valence_band_top_eV": {"+6": -6.42, "+5": -4.76, "+4": -4.47, "+2": -1.19, "+1": 1.54, "0": 3.46, "-1": 6.81, "-2": 10.52, "-3": 14.29, "-4": 18.02}, "formation_energy_with_fermi_level_in_mid_gap_eV": 3.46, "growth_for_these_energies": {"favours_the_defect": "most", "chemical_potentials_from_elements_at_0_K_eV": {"Te": 0.0}, "in_equilibrium_with": ["elemental Te"]}, "opposite_growth": {"chemical_potentials_from_elements_at_0_K_eV": {"Te": -1.3}, "in_equilibrium_with": ["O₂ gas at 1000 K and 1 bar", "solid TeOF₂ from the Materials Project"], "adds_to_formation_energy_eV": 1.3}, "unpaired_electrons": {"+6": 0, "+4": 0, "+2": 0, "0": 0, "-1": 1, "-2": 0, "-4": 0}, "capture_of_a_carrier": {"charge_before": 1, "captures": "hole", "zero_phonon_line_eV": 2.74, "relaxation_energy_eV": 0.87, "mean_phonon_energy_meV": 38, "huang_rhys_factor": null, "classical_barrier_to_nonradiative_capture_eV": null, "emission_peak_if_radiative_eV": 1.87, "emission_width_at_300_K_eV": 0.54}}, "ground_state": {"method": "r²SCAN+rVV10", "program": "our DFT code", "energy_above_hull_meV_per_atom": 0, "magnetic_order": "none"}, "notes_on_the_results": {"notes": ["Aligned by the mean electrostatic potential, HSE06's valence-band top lies 0.54 eV below r²SCAN+rVV10's, and its conduction-band bottom 0.32 eV above r²SCAN+rVV10's, whose gap is 3.80 eV with the supercell's settings. These values leave out spin–orbit coupling, which narrows the ground state's gap by 0.06 eV. Unless it is said below, a deep level stays put while those edges move, so its depth changes by that edge's shift.", "The formation energies and levels are from single points in our DFT code with r²SCAN+rVV10, at the same k-point, on the structures that VASP relaxed: the perfect cell's and the defect's at charges of +6, +5, +4, +3, +2, +1, 0, −1, −2, −3 and −4. The elements' energies are our DFT code's too, as the chemical potentials are. The structures, the spins, the orbitals that decide which states count and the relaxation that follows a capture are VASP's. So are r²SCAN's own gap and band edges above, and the energy by which the perfect crystal traps a carrier, which therefore compares only roughly with the energies here.", "The level (+6/+4) takes more than one electron at once (negative U), and there the charge +5 lies 0.68 eV higher. The level (+4/+2) takes more than one electron at once (negative U), and there the charge +3 lies 1.04 eV higher. The level (+2/0) takes more than one electron at once (negative U), and there the charge +1 lies 0.41 eV higher. The level (−2/−4) takes more than one electron at once, but there the charge −3 lies 0.02 eV higher, so near that a negative U isn't shown.", "At a charge of +4, it has 5 O at 1.95 to 2.36 Å, and one Te atom has moved 0.8 Å away from it. At a charge of +2, it has 1 O at 1.91 Å and 2 F at 1.98 to 2.15 Å, and one F atom has moved 1.5 Å away from it. At a charge of +6, it has 6 O at 1.93 Å. At a charge of 0, it has 1 F at 1.96 Å, and one F atom has moved 1.8 Å away from it. At a charge of −1, with one unpaired electron and 55% of the atoms' spin on one Te, it has 1 F at 2.32 Å and 1 Te at 2.73 Å, and one F atom has moved 2.3 Å away from it.", "At a charge of +1 the defect can capture a hole from the valence-band top, which frees 2.74 eV. The atoms then move, by 5.2 amu^½ Å in mass-weighted distance, and give 0.87 eV to phonons, so the emission peaks at 1.87 eV. Of that relaxation, 0.31 eV is the correction for the cell's size, mostly for the ions' polarisation beyond it. The motion and its forces are only those within the cell. By the forces that set off that motion, the phonons' mean energy is 38 meV. That makes the band 0.43 eV wide at half its height in the cold, and 0.54 eV at 300 K. The classical barrier to capture and the Huang–Rhys factor are too sensitive to the small forces that were left on the initial structure to be given. Any error in HSE06's gap passes into these energies. This capture is at the level (+2/+1), 2.74 eV above the valence-band top and 1.92 eV below the conduction-band bottom. That isn't among the levels above, since the state at a charge of +1 misses being stable by 0.41 eV where it comes nearest. In that state, with one unpaired electron and 71% of the atoms' spin on two Te, it has 2 F at 1.96 to 2.30 Å and 1 O at 1.97 Å, and one F atom has moved 1.7 Å away from it. Stiff modes rule the phonons' mean energy, so a Huang–Rhys factor made from it would be a lower bound. The hole is taken from its band's edge, though by this method it first traps itself in this crystal, by 0.60 eV, which would lower the zero-phonon line by as much. In our tests in GaN, this method's emission peaks were 0.15 to 0.9 eV too low.", "At a charge of +6 at least one starting structure didn't settle, or rearranged the whole cell, and is left out. At a charge of +6 the correction for the cell's size is 6.3 eV. It takes the charge as a point, and hasn't been tested here at so high a charge, so what rests on that state is less sure than usual.", "With the Fermi level at the valence-band top, the formation energy is −1.79 eV at a charge of +3. By these runs that charge is never stable.", "F₂ and O₂ are taken as no richer than at 1000 K and 1 bar, and all else is at 0 K. With the Fermi level less than 1.12 eV above the valence-band top, or less than 0.15 eV below the conduction-band bottom, its energy is below zero, so it would form until it had pushed the Fermi level back.", "The size correction reaches 6.3 eV, so the energy at a charge of +6, +5 and +4 is less sure. By this method, the last electron at a charge of −4 is bound hardly more deeply, if at all, than one that traps itself in the perfect crystal, which gains 0.79 eV with its self-interaction avoided. So it may belong or pass to the host, and that charge may not be stable. Its structure at a charge of −2 and −4 isn't described here, and may differ by bonds that are broken or made. Each charge's spin was chosen at a k-point that splits degenerate levels, and in PBEsol unless another came close there, so a higher one may be the true one. Only its likeliest places were calculated, so a lower one may have been missed. At a charge of −1 it has pushed one F so far that it may have taken that atom's site, and left that atom as the interstitial. The two may then cost less apart. Only the nearest neighbours are listed, so longer bonds may be left out. HSE06 often makes so wide a gap too narrow, by a few tenths of an eV or, in the widest, by over 2 eV, so levels may lie further from one edge or both than is given, and one just inside the true gap may be missed. The edges' error also passes into the formation energies of charged states, and of those with a shallow or localised carrier."]}, "run_times": {"this_property": ["Our DFT code, r²SCAN single point (14 atoms, 48 k-points): 10 s on 4 vCPUs (AMD EPYC).", "Our DFT code, r²SCAN single point (14 atoms, 210 k-points): 9 s on 16 vCPUs (AMD EPYC).", "Our DFT code, r²SCAN single point with band energies, 2 runs (14 atoms): 8 s (112 k-points, bands at 4 k-points) and 11 s (48 k-points, bands at 179 k-points) on 16 vCPUs (AMD EPYC).", "Our DFT code, r²SCAN single point with band energies, 2 runs (14 atoms, 48 k-points): 11 s (bands at 15 k-points) and 12 s (bands at 38 k-points) on 4 vCPUs (AMD EPYC).", "Our DFT code, HSE06 single point with band energies (14 atoms, 36 k-points, bands at 6 k-points): 83 s on 16 vCPUs (AMD EPYC).", "Our DFT code, r²SCAN DFPT Γ-point phonons, permittivity and Born charges with their ground state (14 atoms, 48 k-points, further k-points of its own for the field's response): 34 s on 16 vCPUs (AMD EPYC).", "pydefect, finite-size charge corrections, 41 runs: 2 to 4 s each on 4 vCPUs, summing to 1.9 min.", "Our DFT code, r²SCAN+rVV10 single point, 12 runs (1 k-point): from 21 s (71 atoms, charged cell) to 55 s (71 atoms, spin-polarised, charged cell) on 4 vCPUs (Intel Xeon), summing to 7.3 min.", "Our DFT code, r²SCAN+rVV10 single point with band energies (14 atoms, 112 k-points, bands at 4 k-points): 17 s on 4 vCPUs (Intel Xeon).", "Its runs, timed or not, include those on the perfect crystal, and any on an element, but not those behind its hull of competing phases."]}}